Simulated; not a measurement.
{"formula": "CuCoPdO4", "space_group": "Imma", "property": "electric field gradients and quadrupole couplings", "method": {"name": "r²SCAN+U (U = 3 eV on Cu and 2.3 eV on Co)", "program": "dft", "known_error": "In our tests on 74 crystals, none a known magnet or with a U, 83 quadrupole couplings lay typically 10% from the measured ones, but small ones can be far off, and in four salts with nearly degenerate d orbitals Fe's Mössbauer splittings were mostly 1.6 to 3 times too large."}, "notes": ["The gradients are for atoms at rest. Vzz is the tensor's principal value of largest size. A coupling is the size of eQVzz/h, for the isotope's tabulated quadrupole moment Q (Stone, IAEA, INDC(NDS)-0833, 2021). A site's number counts its element's sites in the structure's order.", "The remaining notes are on the crystal's structure and ground state.", "r²SCAN+U puts Cu's and Ag's filled d levels too high, so such a compound's gap is typically 0.8 to 1.5 eV too narrow, and can close."], "caution": "Some of these results are doubtful; see the notes after them.", "values": {"sites": {"Cu": {"Vzz_1e21_V_per_m2": -0.6, "asymmetry": 0.17, "Vzz_axis": "along b", "isotope": "63Cu", "quadrupole_coupling_size_MHz": 3.21, "highest_NQR_line_MHz": 1.61}, "Co": {"Vzz_1e21_V_per_m2": 1.7, "asymmetry": 0.17, "isotope": "59Co", "quadrupole_coupling_size_MHz": 17.3, "highest_NQR_line_MHz": 3.69}, "Pd": {"Vzz_1e21_V_per_m2": null}, "O1": {"Vzz_1e21_V_per_m2": 4.63, "asymmetry": 0.04, "isotope": "17O", "quadrupole_coupling_size_MHz": 2.87, "highest_NQR_line_MHz": 0.86}, "O2": {"Vzz_1e21_V_per_m2": -4.32, "asymmetry": 0.62, "isotope": "17O", "quadrupole_coupling_size_MHz": 2.68, "highest_NQR_line_MHz": 0.754}}}, "structure": {"cell": {"a": 5.736, "b": 6.026, "c": 8.331}, "sites": [["Cu", "4e", 0, 0.25, 0.6368], ["Co", "4c", 0.25, 0.25, 0.25], ["Pd", "4a", 0, 0, 0], ["O", "8h", 0, 0.0375, 0.2414], ["O", "8i", 0.233, 0.25, 0.0195]], "relaxed_in": "r²SCAN+U (U = 3 eV on Cu and 2.3 eV on Co)", "starting_structure": "a calculated one from the Alexandria database"}, "ground_state": {"method": "r²SCAN+U", "program": "dft", "energy_above_hull_meV_per_atom": 36, "magnetic_order": "none"}, "notes_on_the_results": {"notes": ["In 10²¹ V/m², Vzz comes out as −2.52 (asymmetry 0.86) at Pd. That isn't given as a value, since it's what is left of large parts that cancel, on which our codes have disagreed.", "By Löwdin's projections, Cu's d orbitals hold 9.70 electrons, and dxy + dx²−y² − (dxz + dyz)/2 − dz² is +0.03, with z along the axis of Vzz. These counts move charge from anions to cations, so they compare only between sites with like neighbours, and to about 0.03 electron. A positive imbalance makes Vzz more positive, but uneven p orbitals, which aren't counted, often outweigh it.", "Where the asymmetry is near 1, Vzz's sign and axis say little."]}, "run_times": {"this_property": ["r²SCAN+U single point with electric field gradients (14 atoms, 288 k-points): 27 s on 4 vCPUs (AMD EPYC).", "r²SCAN+U single point (14 atoms, 288 k-points): 32 s on 4 vCPUs (AMD EPYC).", "Together these used 3.9 vCPU-minutes."]}}